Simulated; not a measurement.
{"material": "amorphous Hf₀.₇B₀.₃O₁.₅₉N₀.₁₈ on GaN", "family": "amorphous insulators on GaN and silicon carbide", "design": {"channel": "GaN", "host": "Hf", "guest": "B", "share": 0.3, "nitrogen": 0.1}, "what": "one cell of amorphous Hf₀.₇B₀.₃O₁.₅₉N₀.₁₈", "formula": "Hf28B12N8O62", "method": "Quenched from the melt with the learned potential PET-MAD, which also gave the vibrations, and relaxed with its cell in r²SCAN (our DFT code). The gap with vibrations is from one snapshot, so its difference from the gap at rest is noisy. A gap is at Γ. It passes over one filled level for every 20 anions, and up to as many empty ones that are spread over fewer than ten atoms. The optical permittivity is from r²SCAN in VASP.", "check_against_measurements": {"summary": "Barriers for holes were compared with 18 photoemission values from three groups, mostly of simple oxides on GaN. A change of insulator within one group's values was 0.63 eV off, against 1.03 eV for predicting no change, but among the metal oxides alone it was hardly better than predicting no change. Barriers for electrons failed the same check (1.6 eV off, no better than no change), and oxynitrides, the interface's own dipole and the other properties are unchecked.", "properties": {"barrier for holes": {"bar": "missed, with an error in a change of 0.63 eV, where 0.5 was allowed and predicting no change gives 1.03", "least_change_taken_as_resolved": "0.65 eV"}}, "failed": {"barrier for electrons": "an error in a change of 1.63 eV, against a bar of 0.50 and 1.60 for predicting no change"}}, "known_limit": "Against 12 measured cases on GaN and SiC, ten of this method's conduction edges were within about 0.8 eV, as often high as low. MgO's was about 3 eV too low, and that of an oxide of Al and Ti 1.5 eV too high. So a change in the barrier for electrons between insulators was no better than predicting none.", "caveats": ["By our own rule, a cell is partly crystallised if its cations' strongest Bragg peak is over half a perfect crystal's. Glassy ones have 0.15 to 0.4 of it, and some lie between.", "The hybrid's gaps of these glasses can miss those of real films by about 2 eV either way. Silica's is 9.9 eV against a measured 8.9 (Afanas'ev and Stesmans, 2000), and MgO's barriers on GaN are 2.3 eV for holes and 0.1 for electrons, against a measured 1.2 and 2.8 (Supardan and colleagues, 2019)."], "quench_ps": 14.1, "partly_crystallised": false, "density_g_cm3": 7.736, "optical_permittivity_zz": 4.159, "gap_ev": {"r2scan": 4.305, "hse06": 5.321, "dielectric_dependent_pbe0": 5.995, "dielectric_dependent_pbe0_with_vibrations": 5.791}, "cations": {"B": {"anions_around": 3.0, "median_bond_angstrom": 1.386}, "Hf": {"anions_around": 6.536, "median_bond_angstrom": 2.14}}, "largest_force_left_ev_angstrom": 0.015, "structure_from_learned_potential": {"lattice_angstrom": [[11.072, 0.0, 0.0], [0.0, 11.072, 0.0], [0.0, 0.0, 11.072]], "sites_fractional": [["O", 0.1827, 0.0837, 0.9722], ["B", 0.1753, 0.5867, 0.9349], ["O", 0.6926, 0.1768, 0.2523], ["N", 0.3912, 0.9666, 0.5379], ["B", 0.2121, 0.3722, 0.9785], ["O", 0.8626, 0.6917, 0.0813], ["B", 0.6938, 0.2995, 0.9571], ["O", 0.3421, 0.7202, 0.651], ["O", 0.273, 0.7285, 0.4247], ["Hf", 0.322, 0.3839, 0.7022], ["O", 0.928, 0.9888, 0.9301], ["Hf", 0.5276, 0.8248, 0.0252], ["O", 0.1522, 0.4246, 0.6351], ["Hf", 0.7399, 0.5468, 0.1546], ["O", 0.9294, 0.7213, 0.813], ["O", 0.1964, 0.8976, 0.718], ["O", 0.0525, 0.8732, 0.4135], ["Hf", 0.726, 0.9975, 0.2574], ["B", 0.6677, 0.0766, 0.0006], ["O", 0.4888, 0.4411, 0.0798], ["O", 0.593, 0.8795, 0.5713], ["B", 0.0651, 0.719, 0.092], ["Hf", 0.6231, 0.1944, 0.7359], ["O", 0.9681, 0.1705, 0.1311], ["Hf", 0.6108, 0.7643, 0.7403], ["O", 0.4666, 0.1655, 0.8209], ["N", 0.0837, 0.6007, 0.0283], ["O", 0.2164, 0.6789, 0.8732], ["B", 0.9044, 0.1939, 0.4592], ["Hf", 0.86, 0.4871, 0.4018], ["O", 0.9219, 0.4503, 0.8071], ["O", 0.5678, 0.6335, 0.0987], ["Hf", 0.9203, 0.7733, 0.3186], ["O", 0.537, 0.7749, 0.3625], ["O", 0.6898, 0.8268, 0.9051], ["Hf", 0.5598, 0.3031, 0.2037], ["O", 0.2513, 0.2678, 0.911], ["Hf", 0.0054, 0.3284, 0.6844], ["O", 0.8335, 0.0921, 0.439], ["Hf", 0.4448, 0.1354, 0.4836], ["O", 0.0572, 0.8298, 0.0439], ["Hf", 0.6841, 0.7103, 0.467], ["Hf", 0.3922, 0.1033, 0.9684], ["N", 0.539, 0.6462, 0.579], ["O", 0.7676, 0.787, 0.6325], ["O", 0.1934, 0.0231, 0.4447], ["N", 0.0621, 0.1952, 0.8105], ["Hf", 0.911, 0.0809, 0.7781], ["Hf", 0.9561, 0.7734, 0.6438], ["O", 0.4529, 0.1951, 0.1082], ["O", 0.7295, 0.0374, 0.7384], ["O", 0.981, 0.2016, 0.5549], ["O", 0.4409, 0.4494, 0.8114], ["Hf", 0.1862, 0.565, 0.4944], ["O", 0.111, 0.6993, 0.5898], ["O", 0.6608, 0.362, 0.8542], ["O", 0.7463, 0.546, 0.9701], ["O", 0.4312, 0.8398, 0.1993], ["O", 0.6732, 0.8536, 0.1442], ["O", 0.1798, 0.3745, 0.0942], ["N", 0.7138, 0.3386, 0.0743], ["O", 0.8983, 0.6868, 0.4877], ["O", 0.1287, 0.9925, 0.2434], ["Hf", 0.0495, 0.0166, 0.0894], ["O", 0.0443, 0.507, 0.3873], ["O", 0.758, 0.0453, 0.0737], ["Hf", 0.2304, 0.8688, 0.5441], ["Hf", 0.5314, 0.4564, 0.4864], ["Hf", 0.8434, 0.2774, 0.1962], ["N", 0.3633, 0.5117, 0.5678], ["O", 0.4908, 0.2901, 0.3765], ["O", 0.8947, 0.2899, 0.3783], ["O", 0.6037, 0.1151, 0.5628], ["O", 0.3727, 0.2476, 0.5992], ["O", 0.7688, 0.875, 0.4001], ["B", 0.5081, 0.8739, 0.293], ["Hf", 0.8228, 0.8586, 0.0242], ["Hf", 0.5663, 0.5363, 0.9022], ["Hf", 0.1092, 0.5054, 0.2063], ["O", 0.6889, 0.1747, 0.9248], ["O", 0.5035, 0.5398, 0.3302], ["O", 0.7109, 0.4145, 0.2886], ["O", 0.2519, 0.5299, 0.3179], ["N", 0.7809, 0.6436, 0.3074], ["O", 0.9298, 0.9572, 0.6452], ["O", 0.6099, 0.3471, 0.6253], ["O", 0.3685, 0.9157, 0.9628], ["O", 0.6807, 0.5878, 0.7624], ["Hf", 0.3204, 0.8088, 0.8155], ["B", 0.1206, 0.9691, 0.3636], ["B", 0.4161, 0.6325, 0.6029], ["Hf", 0.7559, 0.4395, 0.6893], ["O", 0.9004, 0.4391, 0.5782], ["O", 0.921, 0.4533, 0.1899], ["O", 0.5621, 0.0157, 0.9936], ["O", 0.8212, 0.2488, 0.7244], ["N", 0.4872, 0.7053, 0.8789], ["O", 0.3552, 0.6105, 0.1242], ["B", 0.481, 0.9209, 0.6124], ["B", 0.1542, 0.1788, 0.8937], ["O", 0.8961, 0.9199, 0.1988], ["O", 0.7096, 0.5214, 0.5113], ["B", 0.4634, 0.558, 0.108], ["Hf", 0.9142, 0.5871, 0.9228], ["Hf", 0.751, 0.9795, 0.564], ["Hf", 0.3853, 0.6696, 0.2971], ["O", 0.0635, 0.6949, 0.2175], ["O", 0.4751, 0.902, 0.7362], ["O", 0.2074, 0.4689, 0.8996], ["O", 0.5481, 0.9891, 0.3157]]}, "structure_after_r2scan": {"lattice_angstrom": [[10.937, 0.169, -0.266], [0.169, 10.857, -0.187], [-0.266, -0.187, 11.276]], "sites_fractional": [["O", 0.1926, 0.0966, 0.9623], ["B", 0.1815, 0.6105, 0.958], ["O", 0.6789, 0.1875, 0.2563], ["N", 0.3758, 0.9389, 0.5256], ["B", 0.2057, 0.3882, 0.9689], ["O", 0.8634, 0.6912, 0.0986], ["B", 0.6886, 0.3023, 0.9459], ["O", 0.3527, 0.6856, 0.6662], ["O", 0.2359, 0.6906, 0.4474], ["Hf", 0.3367, 0.3448, 0.7118], ["O", 0.9282, 0.9891, 0.9519], ["Hf", 0.5316, 0.8446, 0.0303], ["O", 0.159, 0.3722, 0.6411], ["Hf", 0.7473, 0.5566, 0.1551], ["O", 0.929, 0.7186, 0.8375], ["O", 0.1629, 0.8529, 0.6974], ["O", 0.1415, 0.9682, 0.4004], ["Hf", 0.7199, 0.0092, 0.2766], ["B", 0.6774, 0.0922, 0.0063], ["O", 0.469, 0.4697, 0.055], ["O", 0.5882, 0.848, 0.575], ["B", 0.0663, 0.725, 0.12], ["Hf", 0.6051, 0.181, 0.7112], ["O", 0.9826, 0.1788, 0.1297], ["Hf", 0.6356, 0.7926, 0.765], ["O", 0.4555, 0.1922, 0.8218], ["N", 0.09, 0.6133, 0.047], ["O", 0.2265, 0.7096, 0.913], ["B", 0.9059, 0.1778, 0.4476], ["Hf", 0.8453, 0.4623, 0.4081], ["O", 0.9137, 0.4439, 0.8069], ["O", 0.5715, 0.6483, 0.104], ["Hf", 0.9208, 0.7815, 0.3386], ["O", 0.5181, 0.7682, 0.3338], ["O", 0.7041, 0.8422, 0.9261], ["Hf", 0.545, 0.3222, 0.2045], ["O", 0.2351, 0.2845, 0.8892], ["Hf", 0.9982, 0.3061, 0.6797], ["O", 0.8321, 0.0765, 0.4356], ["Hf", 0.4403, 0.1099, 0.4546], ["O", 0.0482, 0.84, 0.0786], ["Hf", 0.655, 0.7035, 0.4607], ["Hf", 0.3921, 0.1194, 0.9645], ["N", 0.4864, 0.6237, 0.5002], ["O", 0.7886, 0.7678, 0.6214], ["O", 0.2774, 0.1323, 0.3781], ["N", 0.0379, 0.1863, 0.8188], ["Hf", 0.8787, 0.0804, 0.8067], ["Hf", 0.9856, 0.772, 0.6763], ["O", 0.4329, 0.2181, 0.1063], ["O", 0.7029, 0.003, 0.7438], ["O", 0.9874, 0.1915, 0.5402], ["O", 0.4358, 0.4582, 0.8033], ["Hf", 0.1659, 0.5202, 0.5096], ["O", 0.0705, 0.618, 0.623], ["O", 0.6598, 0.3659, 0.8457], ["O", 0.7457, 0.5534, 0.9688], ["O", 0.4321, 0.8808, 0.1727], ["O", 0.6783, 0.871, 0.153], ["O", 0.1717, 0.3758, 0.0792], ["N", 0.6913, 0.3398, 0.0656], ["O", 0.001, 0.8089, 0.4948], ["O", 0.1915, 0.0259, 0.2111], ["Hf", 0.0748, 0.0327, 0.0804], ["O", 0.0256, 0.4915, 0.3854], ["O", 0.7645, 0.0723, 0.0923], ["Hf", 0.2074, 0.8578, 0.5232], ["Hf", 0.5177, 0.4229, 0.4821], ["Hf", 0.8312, 0.2654, 0.1799], ["N", 0.355, 0.4735, 0.5707], ["O", 0.496, 0.2694, 0.3747], ["O", 0.8908, 0.2698, 0.3635], ["O", 0.6146, 0.0884, 0.5526], ["O", 0.4206, 0.2209, 0.6037], ["O", 0.7508, 0.8653, 0.4056], ["B", 0.4949, 0.8784, 0.2777], ["Hf", 0.8387, 0.8677, 0.0548], ["Hf", 0.5596, 0.5421, 0.9041], ["Hf", 0.0978, 0.4948, 0.2055], ["O", 0.7079, 0.1711, 0.9138], ["O", 0.4943, 0.4846, 0.3028], ["O", 0.7201, 0.4161, 0.2748], ["O", 0.2408, 0.4941, 0.3234], ["N", 0.7987, 0.6381, 0.3339], ["O", 0.9218, 0.9649, 0.6754], ["O", 0.6137, 0.3421, 0.6199], ["O", 0.3749, 0.9317, 0.9419], ["O", 0.6627, 0.601, 0.7502], ["Hf", 0.329, 0.8001, 0.8094], ["B", 0.203, 0.044, 0.3311], ["B", 0.3996, 0.602, 0.5877], ["Hf", 0.7485, 0.4446, 0.6927], ["O", 0.8883, 0.4231, 0.5807], ["O", 0.9165, 0.4443, 0.1589], ["O", 0.5679, 0.0387, 0.9982], ["O", 0.8051, 0.228, 0.712], ["N", 0.4989, 0.7227, 0.8797], ["O", 0.3601, 0.6362, 0.1569], ["B", 0.4707, 0.898, 0.6034], ["B", 0.1447, 0.1866, 0.8872], ["O", 0.8934, 0.9284, 0.2312], ["O", 0.6945, 0.5178, 0.5094], ["B", 0.461, 0.5827, 0.1116], ["Hf", 0.9188, 0.5774, 0.9338], ["Hf", 0.7613, 0.9613, 0.5682], ["Hf", 0.3737, 0.6275, 0.3352], ["O", 0.0641, 0.6948, 0.2398], ["O", 0.4696, 0.9017, 0.7264], ["O", 0.2098, 0.4944, 0.9079], ["O", 0.5394, 0.9893, 0.3288]]}, "run_times": ["r²SCAN and HSE06 on the channel's crystal in our DFT code (4 atoms): 11 s on 16 vCPUs (Intel Xeon).", "melt, quench and vibrations of the glass with PET-MAD, 6 runs (110 atoms): 1,158 to 2,225 s each on 4 vCPUs (AMD EPYC, Intel Xeon).", "r²SCAN relaxation of the glass in our DFT code, 6 runs (110 atoms): 190 to 702 s each on 16 vCPUs (AMD EPYC, Intel Xeon).", "levels of the glass in our DFT code, once with HSE06 and twice with dielectric-dependent PBE0, 6 runs (110 atoms): 440 to 835 s each on 16 vCPUs (AMD EPYC, Intel Xeon).", "melt and quench of the insulator on the channel with PET-MAD, 10 runs (287 atoms): 635 to 1,714 s each on 16 vCPUs (AMD EPYC, Intel Xeon).", "r²SCAN relaxation of the stack in our DFT code, 10 runs (377 atoms): 452 to 825 s each on 16 vCPUs (AMD EPYC, Intel Xeon)."]}